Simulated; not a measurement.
{"formula": "RuH2Cl6", "space_group": "C2/c", "property": "magnetic ground state among collinear orders", "method": {"name": "r²SCAN+rVV10", "program": "dft", "known_error": "On insulators without a U in our tests, it told rightly whether a magnet has a net moment or is an antiferromagnet in 124 of 135, missed measured ordered moments by 0.4 μB on average, and gave an order to 9 of 22 that really have none. Its competing phases and elements may have used any of our builds. Put on one zero, their energies agreed within 0.13 meV per atom in nine of ten, but about one magnetic run in fifty ended in another state."}, "notes": ["The moments are spins alone, and a site's is that within a sphere whose radius is about 0.4 of its atom's shortest bond. That holds only a third to three quarters of a 4d or 5d ion's spin.", "A label such as Cl1 counts that element's sites, in the structure's order.", "Without a U, the gap in r²SCAN+rVV10 of a compound with moments on an open d shell can be several times too narrow."], "caution": "Some of these results are doubtful; see the notes after them.", "structure": {"cell": {"a": 12.246, "b": 10.757, "c": 5.931, "beta": 96.89}, "sites": [["Ru", "4e", 0, 0.0893, 0.25], ["H", "8f", 0.125, 0.4764, 0.7914], ["Cl", "8f", 0.1064, 0.077, 0.6086], ["Cl", "8f", 0.1163, 0.2287, 0.1303], ["Cl", "8f", 0.1293, 0.4084, 0.6114]], "relaxed_in": "r²SCAN+rVV10", "starting_structure": "a calculated one from the Alexandria database"}, "values": {"magnetic_order": "ferromagnetic", "kind_of_order_is_decided_in_this_method": false, "net_moment_μB_per_formula_unit": 2.0, "magnetisation_T": 0.12, "site_moments_μB": {"Ru": 1.17, "Cl1": 0.05, "Cl2": [0.19, 0.11]}, "list_of_orders": [{"order": "parallel spins", "energy_meV_per_magnetic_atom": 0}, {"order": "spins opposed in none of the Ru–Ru pairs at 3.52 Å and half at 7.31 Å", "energy_meV_per_magnetic_atom": 0.2}, {"order": "spins opposed in none of the Ru–Ru pairs at 3.52 Å and all at 7.31 Å", "energy_meV_per_magnetic_atom": 0.4}, {"order": "spins opposed in half of the Ru–Ru pairs at 3.52 Å and none at 7.31 Å", "energy_meV_per_magnetic_atom": 1.8}, {"order": "spins opposed in all of the Ru–Ru pairs at 3.52 Å and all at 7.31 Å", "energy_meV_per_magnetic_atom": 4.0}]}, "ground_state": {"method": "r²SCAN+rVV10", "program": "dft", "energy_above_hull_meV_per_atom": 32}, "notes_on_the_results": {"notes": ["By their coarse meshes of k-points, the list's energies can be several meV off.", "The magnetic order is undecided, since the lowest states are too close to rank with confidence. One of them has opposed spins and no net moment, and the values are for another.", "No state is clearly lower than this one, of those found from 15 collinear starts. The list's distances and energies, per Ru, are from rougher runs with fewer k-points, on the structure to which parallel spins first relaxed. With the two compared states relaxed and with the full k-points, the best other state lies 0.1 meV per Ru lower. That is so slight that parallel spins are shown by convention. The list leaves out further states, from +3.5 up.", "Parallel spins gain 11.3 meV per Ru by a distortion that changes the crystal's symmetry, to which an opposed order led, and the comparison allows for that.", "A distortion to a lower symmetry strains the crystal by up to 2.9% and shifts atoms by up to 0.08 Å, which is averaged out in the structure that is given. Before that averaging, Ru has 6 Cl at 2.22 to 2.43 Å.", "The ground state leaves out spin–orbit coupling, which is strong on Ru, and can change or remove the moments, and with them the order and any gap."]}}